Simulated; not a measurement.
{"property": "capture of carriers at a defect's level", "host": "Hf₀.₅Zr₀.₅O₂ in hafnia's polar orthorhombic form, with Hf and Zr in alternate (001) planes", "formula": "HfZrO4", "space_group": "Pc", "defect": "a vacancy of O next to an interstitial H", "symbol": "v_O–H_i", "level": "(+2/+1)", "lies_on": "site 2 of O's 4 kinds (2 Hf and 1 Zr at a mean 2.11 Å in the crystal)", "method": "Every value is calculated by DFT, and not measured, in our plane-wave PAW DFT code. Each is under its method's name: the screened hybrid HSE06; DD-r²SCAN, which is r²SCAN with a share of 1/ε∞ = 0.205 of unscreened exact exchange; the middle-range hybrid HISS; or plain r²SCAN, whose gap is too narrow. The cell has 144 sites, on r²SCAN's lattice, with one mean-value k-point and smooth cutoffs centred on 510 eV (HSE06 and HISS) and 540 eV (DD-r²SCAN and r²SCAN). Each charge's start came from a search of many sites, shapes and spins in r²SCAN and HSE06, on an earlier build. HSE06 relaxed those starts. To find two states that a downhill path joins, one charge's structure is then given the other charge and relaxed. Each method relaxed both states at those spins, and followed each along the line through the minima, with closed shells kept unpolarised. Lower electronic states were searched for at both minima's structures, and not at the other points. The points take a looser SCF tolerance than the default, which moved a test's energy by under 0.2 meV. Where the carrier leaves its orbital on the defect, the difference of the two curves is extended as a straight line. Levels have Kumagai and Oba's correction (Phys. Rev. B 89, 195205), and count from that method's own band edges. The ions beyond the cell are added, as a second vibration that a point charge displaces, to the relaxation energies, Huang–Rhys factors, light, barriers and cross-sections. Cross-sections follow Alkauskas, Yan and Van de Walle (Phys. Rev. B 90, 075202), on each method's anharmonic curves. All take HSE06's electron–phonon coupling with the bands within 26 meV of the edge, uncorrected for the cell's charge, and a point charge's Sommerfeld factor at HSE06's harmonic mean mass. That analysis is by our own code. There is no spin–orbit coupling, dispersion term, vibrational entropy or narrowing of the gap by vibrations.", "lab_check": {"result": "This kind missed most of the marks that were set before it was compared with measurements. Only its levels passed. The figures are HSE06's, mostly for Si, Ge and GaN, and no gate oxide or silicon nitride was checked.", "levels": "Passed in HSE06 and DD-r²SCAN, and missed in the other two. 55 of 57 were found, and missed by 0.13 eV on average (10% of the gap), and by up to 0.67. DD-r²SCAN's missed by 0.13, HISS's by 0.18 and r²SCAN's by 0.28. Differences within a host missed by 0.14 eV, which is 90% of their mean size, though those over 0.2 eV had the right sign in 93% of pairs. The only three in oxides (Ga₂O₃ and ZnO) were all about 0.4 eV too shallow (34 to 71% of their depth). HSE06's gaps of GaN and AlN are 8% too narrow, and the other hybrids' 5 to 16% too wide. Oxides' gaps may be further off.", "relaxation_energies": "Missed. 20 were too large by 0.17 eV on average (53% of the measured mean), as an offset and not a factor, and the other hybrids' were larger still. In GaN about 0.07 eV of that comes from how the measured ones are defined. Changes within a host were good to 28%, and those over 0.1 eV had the right sign in 96% of pairs. Ten phonon energies were 37% too low, largely as they leave out the ions beyond the cell.", "light": "Missed. All 16 energies were too low, by 0.45 eV on average (17%; DD-r²SCAN's missed by 12% and HISS's by 11%) and by up to 1.3 in ZnO, though changes over 0.2 eV within a host all had the right sign. Ten widths in GaN were within 11% on average, but their order was unreliable.", "cross_sections": "Missed badly. 30 of 44 got a value. The 16 that release under three times their relaxation energy were off by a median factor of 10, and by up to 10⁵. The other 14 were off by a median factor of about 6,000, and by up to 10¹⁰ or more, nearly all too low, as were all 7 at attractive centres.", "barriers": "Missed. The cross-sections' own had a value for only 11, which missed by 0.02 eV on average, or as much as their size. Of the 16 classical barriers on the curves, 8 were under 0.1 eV, and the rest were 0.12 to 2.3 eV. So a high barrier or a small cross-section here doesn't show that the real capture is slow."}, "known_error": "A random sample, of 69 levels of 25 defects, was repeated in HSE06 in a cell about twice as large, at one k-point. In gaps over 2 eV the levels moved by 0.3% of the gap on average, the relaxation energies by 1.5% of their mean and the barriers by 5% of theirs. In narrower gaps those were 1.3%, 7% and 27%, the last mostly in a few cases. Cross-sections typically moved under twofold, but at worst by over 10⁵ (in Ge). By the later, fuller set of those repeats, about one in nine distances between the minima, and one in seven Huang–Rhys factors, moved by 10% or more. Searching 26 crossings in all coordinates changed their barriers by about 20% of their mean, and lowered 5 by over 0.1 eV. In a small cell, VASP's HSE06 repeated 172 sums of the two relaxation energies to 0.3% of their mean in the wider gaps, and to 0.5% in the narrower. In one more it ended in another electronic state, and was 55% higher. A barrier that rests on an extended curve is rough. Searching 61 defects again, with three times the random moves, found a lower state at 7 of their 183 stable charges (4%).", "definitions": "Q is the mass-weighted distance along the straight line from the higher charge's minimum (x = 0) to the lower's (x = 1). A charge's relaxation energy is its energy at the other's structure above its own minimum. Its phonon energy is from the cell's curvature along Q about that minimum, and its Huang–Rhys factor counts the phonons in its relaxation. A barrier on the curves is the least classical energy at which the two states meet, with the carrier at its band's edge. Tunnelling or a crossing off the line can make a real activation energy far lower, and a repulsive centre's field adds to it. Marcus's is (released − λ)²/4λ, for the mean relaxation energy λ, where the two are within twofold. A capture is inverted if it releases more than the final charge's relaxation energy. Light's energies are vertical ones, between the level and that band's edge. They're given where they lie in the gap and both charges keep the carrier on the defect, and don't show that it glows. A width is at half height, for a Gaussian. It takes one vibration along the line for all those in the cell, and so is narrower than they would give wherever soft and stiff ones both take part. A cross-section is for direct capture by many phonons alone, into one final structure, and is the coefficient over √(3kT/m), with the density-of-states mass. It leaves out capture through excited or hydrogen-like states, other vibrations, Auger capture and light, so a real one can be far larger. The carrier is taken to be in its band, though many oxides trap holes by themselves. A host's atom between the sites, with an empty site beside it, has sometimes just swung aside by about 1 Å, with its bonds whole. A small v is a vacancy.", "notes_with_values_in_HSE06_unless_they_name_another_method": ["In this host HSE06 traps a hole with no defect, about 0.35 eV from its band's edge. So a defect binds one only by as much as its level is deeper than that.", "Some of these results are doubtful; see the notes after them."], "band_gap_eV": {"HSE06": 5.62, "DD-r²SCAN": 6.33, "HISS": 6.49, "r²SCAN": 4.47}, "level_above_valence_band_eV": {"HSE06": 0.32, "DD-r²SCAN": 0.72, "HISS": 0.81}, "distance_between_the_minima_u½Å": {"HSE06": 3.15, "DD-r²SCAN": 3.29, "HISS": 3.42}, "longest_move_of_an_atom_Å": {"HSE06": 0.16, "DD-r²SCAN": 0.17, "HISS": 0.17}, "part_of_each_relaxation_energy_from_ions_beyond_the_cell_eV": 0.29, "states": [{"charge": 2, "net_spin_μB": 1, "structure_in_HSE06": "One H lies on a 3-fold site of O, with 2 Hf at 2.11 to 2.26 Å, 1 Zr at 2.25 Å and 1 O at 2.44 Å.", "relaxation_is_a_rough_one_from_an_extended_curve_in": "HSE06 and DD-r²SCAN", "relaxation_energy_eV": {"HSE06": 0.93, "DD-r²SCAN": 1.1, "HISS": 1.28}, "phonon_energy_meV": {"HSE06": 26, "DD-r²SCAN": 27, "HISS": 27}, "Huang_Rhys_factor": {"HSE06": 28.0, "DD-r²SCAN": 34.0, "HISS": 39.0}}, {"charge": 1, "net_spin_μB": 0, "structure_in_HSE06": "One H lies on a 3-fold site of O, with 2 Hf at 2.11 to 2.27 Å, 1 Zr at 2.26 Å and 1 O at 2.45 Å.", "relaxation_energy_eV": {"HSE06": 1.24, "DD-r²SCAN": 1.32, "HISS": 1.42}, "phonon_energy_meV": {"HSE06": 29, "DD-r²SCAN": 29, "HISS": 30}, "Huang_Rhys_factor": {"HSE06": 36.0, "DD-r²SCAN": 39.0, "HISS": 42.0}}], "electron_capture": {"reaction": "v_O–H_i(+2) + e⁻ → v_O–H_i(+1)", "centre": "attractive", "energy_released_eV": {"HSE06": 5.29, "DD-r²SCAN": 5.61, "HISS": 5.68}, "barrier_on_the_curves_eV": {"HSE06": "over 2.5", "DD-r²SCAN": "over 2.5", "HISS": "over 2.5"}, "Marcus's_barrier_eV": {"HSE06": "over 2.5", "DD-r²SCAN": "over 2.5", "HISS": "over 2.5"}, "emitted_light_eV": {"HSE06": 4.05, "DD-r²SCAN": 4.29, "HISS": 4.27}, "its_width_at_0_K_eV": {"HSE06": 0.54, "DD-r²SCAN": 0.54, "HISS": 0.55}, "doubts_on_the_cross_section": "In HSE06 the capture releases over three times its relaxation energy, where one vibration gives far too little, and other routes usually take over. An attractive centre often captures much faster through its hydrogen-like states.", "direct_multiphonon_cross_section_at_300_K_cm²": {"HSE06": "under 1e-24", "DD-r²SCAN": "under 1e-24", "HISS": "under 1e-24"}, "in_HSE06": {"coupling_eV_per_u½Å": 0.0064, "coupling_taken_at": "v_O–H_i(+2)", "Sommerfeld_factor_at_300_K": 18.0}}, "hole_capture": {"reaction": "v_O–H_i(+1) + h⁺ → v_O–H_i(+2)", "centre": "repulsive", "energy_released_eV": {"HSE06": 0.32, "DD-r²SCAN": 0.72, "HISS": 0.81}, "barrier_rests_on_an_extended_curve_in": "DD-r²SCAN and HISS", "barrier_on_the_curves_eV": {"DD-r²SCAN": 0.04, "HISS": 0.05}, "Marcus's_barrier_eV": {"HSE06": 0.13, "DD-r²SCAN": 0.05, "HISS": 0.05}, "absorbed_light_that_frees_the_carrier_eV": {"HSE06": 1.57, "DD-r²SCAN": 2.04, "HISS": 2.23}, "direct_multiphonon_cross_section_at_300_K_cm²": {"HSE06": 6.7e-18, "DD-r²SCAN": 1.9e-16, "HISS": 1e-16}, "its_range_among_the_hybrids_in_decades": 1.5, "in_HSE06": {"coupling_eV_per_u½Å": 0.037, "coupling_taken_at": "v_O–H_i(+2)", "Sommerfeld_factor_at_300_K": 0.016, "coefficient_at_300_K_cm³_per_s": 5e-11, "cross_section_cm²": {"150 K": 2.6e-19, "450 K": 3.1e-17}, "its_activation_energy_near_300_K_eV": 0.11}}, "agreement_between_methods": {"the_level_lies": {"in the gap's lower half": "HSE06, DD-r²SCAN and HISS"}, "the_lower_barrier_on_the_curves_is": {"the hole's": "HSE06, DD-r²SCAN and HISS"}, "the_electron's_capture_is": {"inverted": "HSE06, DD-r²SCAN and HISS"}, "the_hole's_capture_is": {"not inverted": "HSE06, DD-r²SCAN and HISS"}, "range_of_λ_among_the_hybrids_as_percent_of_its_mean": 21}, "atoms_in_HSE06": {"orbital_that_takes_the_carrier": "By Löwdin's projections at x = 0.5 and one k-point, which can make like atoms differ, it has 58% on O9 (mostly p), 12% on O11 (mostly p) and 7% on O8 (mostly p), and 84% on the half of the atoms that is furthest from the defect.", "bonds_and_near_distances_that_change_most_Å_from_+2_to_+1": ["Zr2–O9 2.295 → 2.147", "Hf4–O9 2.266 → 2.144", "Hf3–O9 2.153 → 2.039", "O7–Hf3 2.122 → 2.234", "Hf5–O11 2.231 → 2.137", "O10–Zr2 2.190 → 2.280"], "shortest_distances_between_a_vacancy's_neighbours_Å": ["Zr–Hf 3.59 → 3.59 (3.43 in the perfect crystal)", "Zr–Hf 3.87 → 3.88 (3.72 in the perfect crystal)", "Hf–Hf 3.95 → 3.95 (3.77 in the perfect crystal)"], "columns": "atom | place at x = 0, in Å from the defect's middle | move to x = 1, in Å | moments at x = 0 and 1, in μB | Bader charges likewise", "nearest_atoms": ["H1 | 0.01 0.01 0.00 | -0.01 0.02 -0.01 | 0.00 0.00 | -0.65 -0.65", "Hf1 | 0.96 1.74 0.74 | -0.03 0.02 0.00 | 0.00 0.00 | 2.73 2.73", "Hf2 | -1.82 -1.06 0.76 | 0.00 0.00 0.00 | 0.00 0.00 | 2.75 2.74", "Zr1 | 0.59 -1.06 -1.90 | 0.00 0.00 0.00 | 0.00 0.00 | 2.71 2.70", "O1 | -0.71 -2.26 -0.56 | 0.00 0.00 0.00 | 0.00 0.00 | -1.39 -1.40", "O2 | 2.54 0.64 -0.05 | -0.01 0.00 0.01 | 0.00 0.00 | -1.38 -1.38", "O3 | -2.58 0.65 -0.01 | -0.01 -0.01 0.00 | 0.00 0.00 | -1.38 -1.38", "O4 | -0.63 2.56 -0.53 | -0.03 0.05 0.00 | 0.00 0.00 | -1.39 -1.39", "O5 | -1.20 0.00 2.47 | 0.01 0.01 -0.01 | 0.00 0.00 | -1.37 -1.37", "O6 | 1.42 0.65 2.48 | -0.01 0.01 0.00 | 0.00 0.00 | -1.37 -1.37", "O7 | -0.47 2.67 2.01 | -0.01 0.02 -0.01 | 0.00 0.00 | -1.38 -1.38", "Hf3 | -1.68 3.88 0.76 | -0.06 0.14 -0.04 | 0.00 0.00 | 2.78 2.79", "O8 | -0.07 5.03 -0.02 | 0.06 0.00 0.00 | 0.05 0.00 | -1.36 -1.38", "O9 | -2.67 5.63 -0.01 | 0.02 0.07 0.00 | 0.73 0.00 | -0.88 -1.38", "O10 | -0.50 7.73 -3.10 | 0.01 0.00 0.01 | 0.00 0.00 | -1.38 -1.38", "Hf4 | -4.46 6.79 0.77 | 0.07 -0.07 -0.04 | 0.00 0.00 | 2.78 2.79", "Hf5 | -7.00 4.02 0.73 | -0.01 0.01 -0.01 | 0.00 0.00 | 2.79 2.79", "O11 | -5.18 5.07 -0.02 | -0.10 -0.02 0.01 | 0.10 0.00 | -1.33 -1.38", "Zr2 | -2.07 6.76 -1.92 | -0.02 -0.05 0.10 | 0.00 0.00 | 2.74 2.75"]}, "curves_in_HSE06": {"columns": "x | Q in u½Å | the cell's energy in eV above its own minimum, of v_O–H_i(+2) | of v_O–H_i(+1). Brackets mark a point that the curve leaves out, as one charge's electrons are changing their state there or before it, and a dash one that wasn't obtained.", "points": ["-1.76 | -5.53 | 2.602 | 6.689", "-1.30 | -4.08 | 1.402 | 4.719", "-0.85 | -2.69 | 0.604 | 3.140", "-0.43 | -1.35 | 0.150 | 1.901", "0.00 | 0.00 | 0.000 | 0.955", "0.25 | 0.79 | 0.048 | 0.545", "0.50 | 1.57 | 0.186 | 0.246", "0.75 | 2.36 | 0.382 | 0.063", "1.00 | 3.15 | (0.483) | 0.000", "1.38 | 4.33 | (0.593) | 0.148", "1.75 | 5.52 | (1.018) | 0.611", "2.13 | 6.69 | (1.781) | 1.413", "2.51 | 7.89 | (2.943) | 2.616"]}, "host_crystal": {"primitive_cell_Å": ["0.0000 5.0511 0.0000", "-0.0077 0.0000 5.0781", "5.2654 0.0000 -0.0080"], "supercell_matrix": [[-2, 1, -1], [1, -2, -1], [-1, -2, 1]], "nearest_image_Å": 12.5, "means_over_directions_in_r²SCAN": {"optical_permittivity": 4.88, "static_permittivity": 23.6, "mean_longitudinal_optical_phonon_meV": 83}, "masses_of_one_band_and_valley_in_HSE06": {"electron": {"density_of_states": 1.8, "harmonic_mean": 1.8}, "hole": {"density_of_states": 2.5, "harmonic_mean": 1.7}}}, "notes_on_the_results": {"notes_with_values_in_HSE06_unless_they_name_another_method": ["This v_O–H_i(+2) lies 0.86 eV above the lowest that was found at that charge, and so is metastable. The level between the two charges' lowest states is at 1.19 eV from the valence band's edge.", "v_O–H_i(+2) is never the lowest charge (a negative U), by at least 1.28 eV: +3 and +1 are equal at 2.47 eV from the valence band's edge, though their lowest states and its own aren't all on one kind of site.", "In the search for starts this pair at +2 lay above its separated parts at every Fermi level, so there it isn't bound, and would last only while they can't move.", "In HISS the carrier changes its orbital on the defect between the minima. The curves keep to one orbital, so barriers beyond that change are less sure.", "In r²SCAN a carrier gathered on a few of the host's atoms on relaxing, so there are no values.", "With no defect, this host traps two holes in HSE06 as an O–O bond, and this level is little deeper than that, if at all. "]}, "run_times": ["HSE06 relaxation and search for lower electronic states in our DFT code, 4 runs (144 atoms): 27 to 51 s each on one H100.", "HSE06 in our DFT code: both charges' relaxations, the points of both curves, and the searches for lower electronic states (144 atoms): 225 s on one H100.", "HSE06 relaxation of the perfect supercell, and band edges in the primitive cell, in our DFT code (144 atoms): 24 s on one H200.", "HSE06 electron–phonon couplings with the band edges in our DFT code (144 atoms): 116 s on one H100.", "DD-r²SCAN in our DFT code: both charges' relaxations, the points of both curves, and the searches for lower electronic states (144 atoms): 278 s on one H100.", "DD-r²SCAN relaxation of the perfect supercell, and band edges in the primitive cell, in our DFT code (144 atoms): 24 s on one H200.", "HISS in our DFT code: both charges' relaxations, the points of both curves, and the searches for lower electronic states (144 atoms): 275 s on one H100.", "HISS relaxation of the perfect supercell, and band edges in the primitive cell, in our DFT code (144 atoms): 34 s on one H200.", "r²SCAN in our DFT code: both charges' relaxations, the points of both curves, and the searches for lower electronic states (144 atoms): 1,083 s on 32 vCPUs (AMD EPYC 9755).", "r²SCAN relaxation of the perfect supercell, and band edges in the primitive cell, in our DFT code (144 atoms): 17 s on 32 vCPUs (AMD EPYC)."]}